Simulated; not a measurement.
{"title": "A matched pair for the selective deposition of Y₂O₃: Y(MeCp)₃, with no inhibitor, on TiN(100) and on HfO₂", "precursor": "Y(MeCp)₃ [tris(methylcyclopentadienyl)yttrium]", "series": ["Selective deposition: each precursor, with no inhibitor, on two surfaces. The first is bare TiN(100), and the second is amorphous HfO₂ with 6.7 OH per nm²"], "method": "Plane-wave PAW DFT, on periodic slabs. Learned potentials quenched any glass and proposed the poses and paths, and r²SCAN+rVV10 refined the lowest, so it gives the structures, bond lengths and charges. The other functionals' energies are single points on those structures, with hybrids only where the slab has a gap. A lower pose or path may exist, and only a few sorts of first reaction were searched.", "known_errors": "Such calculations failed our test of whether they predict a measured selectivity. A kinetic rule, which we fixed beforehand, turned their energies into a call of growth on one surface, on the other, or with no selectivity. It was right for 22 of 50 published cases (44%), where always saying “no selectivity” is right for 25. Of the 25 selective cases it got 6 and had 3 backwards, and it called 9 of the other 25 selective. Where all the functionals agreed it was right for 19 of 38. On 24 further cases it got 11, as does that same guess. This tests the slabs, the energies and that rule together, and says nothing of any one energy's accuracy. The simpler comparisons of rates that are given here weren't tested themselves, and neither they nor the methods' agreement should be read as a forecast of whether or where a film grows. Each surface is one small, ideal patch, which is taken to stay as it is. A rate is that of the most reactive site that was found, however scarce, so a face with few such sites can seem as reactive as one with many. Steps, grain boundaries, dirt, later reactions, the precursor's decomposition in the gas and the growth of nuclei are left out, so a ratio of first steps' rates isn't a film's selectivity. This method's transition states missed our check against measurements: r²SCAN+rVV10 put 18 of 19, mostly of small molecules on silicon and metals, lower against the gas than experiments do, and was off by 0.38 eV on average (76% of their mean size, or 3.7 decades in a rate at 250 °C), and rev-vdW-DF2 by 0.30 eV (59%). A second check judged r²SCAN+rVV10's mean errors by pass marks that we fixed beforehand. Its measurements are mostly of small molecules, and its desorptions mostly of weakly bound ones, near 200 K. The 55 free-energy barriers to desorption from metals were 22% off, mostly too high, which passes, but is no better than guessing one value for all (rev-vdW-DF2 was 30% off, mostly too low, and misses). Without Au and Ag r²SCAN+rVV10's error is 32%, which would miss. The 31 on bare oxides and graphite were 18% off, which passes (rev-vdW-DF2 was 29% off, and misses). The 20 prefactors of desorption were 1.5 decades off, mostly too high, which only just passes, but is no better than guessing one value for all. The 16 free-energy barriers to a first reaction on metals were 26% off, mostly too low, which misses (rev-vdW-DF2 was 26% off, mostly too low, and misses). The 14 free-energy barriers to a layer's decomposition on metals were 51% off, mostly too high, which misses, and is no better than guessing one value for all (rev-vdW-DF2 was 50% off, and misses). The worst was four times too high, in a perfect layer that left its fragments no free site, and 3 more layers gave no value. The 10 chances that a precursor reacts at a collision were 4.2 decades off, too high in 8, which misses, and is no better than guessing one value for all (rev-vdW-DF2 was 4.0 decades off, too high in 8, and misses). About half of those references are our estimates from the dose that saturates a face, whereas the calculation is for its best site. The 12 chances that H₂ or CH₄ reacts at a collision with a metal were 1.6 decades off, too high in 12, which passes (rev-vdW-DF2 was 1.0 decades off, too high in 10, and passes). The 43 full layers' densities were 27% off, which misses. On metals the outcome was right for 42 of 43 molecules that react on heating, and 18 of 27 that leave whole, which misses. Another 5 of its slowest cases hadn't ended. No rate was checked for a precursor of Mo, Ru or Hf, on a native oxide, or for any precursor on a layer. ", "definitions": "Energies are electronic ones, in eV, with no zero-point term. A binding energy, a top and a reaction energy count from the surface and the molecule apart, and are negative where they lie lower. A reaction's top is its highest saddle, or what stands in for one, and its products may lie higher still. Its barrier is that top above the whole molecule's bound state, as it's given. No barrier was searched between that state and the gas or a path's start, so the desorption barrier is taken as the binding's size. A reaction's values are those of the site where its path was followed, and its product may lie lower at another. A table of the fastest reaction's rates takes each method's own fastest at each temperature. A star marks what is bound to the surface, and ·H a molecule or ligand that has taken up a hydrogen.", "rates": {"about": "Rates are by transition-state theory, from each named method's energies on r²SCAN+rVV10's structures, with a value for each temperature. The spread is the range of the methods' logarithms. rev-vdW-DF2 and optB88-vdW are close kin, so their agreement shows little. Gases are ideal, with their translation, rigid rotation, symmetry number and spin. Calculated vibrations are r²SCAN+rVV10's harmonic ones, of the whole molecule and of the surface's light atoms that it engages. A small imaginary one counts as real, and any under 50 cm⁻¹ is raised to that. Estimated vibrations come from a rule of ours, which turns a gas's rigid motions into soft vibrations and is fitted to calculated ones, so their prefactors are only typical ones. On 919 calculated states, most of them outside that fit, it misses the free energy's thermal part by 12% on average (about 13-fold in a rate at 280 °C), and by far more with bulky ligands, so it's shifted to match a like calculated state where there is one. Every site is taken to cover 0.2 nm², to match the calculated one, to ignore its neighbours and to trap each molecule that strikes it while it's empty. Desorption follows from that by detailed balance. “At once” marks a constant over kT/h, about 10¹³ s⁻¹, where this theory fails and no spread is given. A reaction's rate is how fast an unreacted site is converted for good, if that were its only reaction. A product can fall back until its by-product leaves, or until a further step uses it up, which is assumed to take a second. Only the time that a site spends unreacted is counted, so a rate can exceed that step's. An H atom that splits off an arriving molecule on a metal is assumed not to return. The rate includes the wait for a molecule, so it can't exceed the collisions, and methods that all reach that limit may still differ on the barrier. Tunnelling, other conformers and a weakly bound molecule's free gliding are left out, so the spread isn't the whole error. These are single steps on an ideal face, and not rates of growth.", "celsius": [150, 250, 350], "pressures_Pa": {"precursor": 10}}, "surfaces": {"TiN(100)": {"is": "bare TiN(100)", "work_function_eV": {"r²SCAN+rVV10": 2.79}}, "HfO₂": {"is": "amorphous HfO₂ with 6.7 OH per nm²", "note": "This is one patch of 1.2 nm² of one glass, whose sites differ from each other and from other patches'.", "slab's_band_edges_from_the_vacuum_eV": {"r²SCAN+rVV10": {"highest_filled": -5.69, "lowest_empty": -1.4}, "HSE06-D3(BJ)": {"highest_filled": -6.39, "lowest_empty": -1.07}}}}, "precursor_on_the_clean_surfaces": {"TiN(100)": {"cell": "1.16 nm², 104 atoms before the gas, 3×3 k-points and 510 eV", "whole_molecule": {"held_by": "no bond or hydrogen bond, going by distances", "shortest_distances_Å": {"its C to the face's Ti": 2.69}, "its_most_stretched_bond": "Y–C, by 3%", "bader_charge_of_the_bound_molecule_e": -0.08, "binding_energy_eV": {"r²SCAN+rVV10": -1.13, "rev-vdW-DF2": -0.92, "optB88-vdW": -1.16, "spread": "0.24 eV (21%)"}, "vibrations": "calculated", "desorption": {"log10_prefactor_per_second_at_250_C": 18.0, "log10_rate_constant_per_second": {"r²SCAN+rVV10": [5.5, 7.9, 9.5], "rev-vdW-DF2": [8.0, 10.0, 11.2], "optB88-vdW": [5.1, 7.6, 9.2], "spread": [2.9, 2.4, 2.0]}}}, "fastest_reaction_by_r²SCAN+rVV10_at_250_C": {"equation": "Y(MeCp)₃ → C₁₈H₂₀Y* + H*, by C–H scission, on the face's metal atoms", "doubts": ["Some of these results are doubtful; see the notes after them."], "sort": "scission of one of its C–H bonds on the face's metal atoms", "lengths_at_its_top_Å": {"C–H, parting": 1.46}, "bader_charge_of_the_gas's_atoms_at_its_end_e": -1.18, "barrier_eV": {"r²SCAN+rVV10": 1.07, "rev-vdW-DF2": 1.17, "optB88-vdW": 1.11, "spread": "0.10 eV (9%)"}, "top_eV": {"r²SCAN+rVV10": -0.07, "rev-vdW-DF2": 0.25, "optB88-vdW": -0.06, "spread": "0.32 eV"}, "reaction_energy_eV": {"r²SCAN+rVV10": -1.3, "rev-vdW-DF2": -0.81, "optB88-vdW": -1.23, "spread": "0.49 eV (38%)"}, "vibrations": "calculated", "log10_prefactor_per_second_at_250_C": 13.1, "notes_on_the_results": {"doubts": ["By r²SCAN+rVV10 at 250 °C its H could return within a second, so its rate holds only if that H is carried off."]}}, "log10_rate_of_the_fastest_reaction_per_site_per_second": {"r²SCAN+rVV10": [1.4, 0.6, 0.4], "rev-vdW-DF2": [-2.8, -2.4, -2.2], "optB88-vdW": [0.9, 0.6, 0.3], "spread": [4.2, 3.0, 2.6]}, "other_reactions": [{"equation": "Y(MeCp)₃ → Y(MeCp)₂* + MeCp*", "doubts": ["Some of these results are doubtful; see the notes after them."], "r²SCAN+rVV10": {"top_eV": -0.62, "reaction_energy_eV": -1.44}, "notes_on_the_results": {"doubts": ["At 250 °C its product mostly falls back.", "One of its bonds parts where no saddle was located, so its saddle is that of another stage.", "On its path the molecule comes near its periodic image, so the values include that contact."]}}, {"equation": "Y(MeCp)₃ → C₁₈H₂₀Y* + H*, by C–H scission, with the H going to the face's N", "r²SCAN+rVV10": {"top_eV": -0.03, "reaction_energy_eV": -0.34}, "notes_on_the_results": {"doubts": ["At 250 °C its product mostly falls back."]}}]}, "HfO₂": {"cell": "1.19 nm², 105 atoms before the gas, 1×1 k-points and 540 eV", "doubts": ["Some of these results are doubtful; see the notes after them."], "whole_molecule": {"held_by": "1 bond between its Y and the face's O", "shortest_distances_Å": {"its Y to the face's O": 2.32}, "its_most_stretched_bond": "Y–C, by 6%", "bader_charge_of_the_bound_molecule_e": -0.01, "binding_energy_eV": {"r²SCAN+rVV10": -1.64, "rev-vdW-DF2": -1.33, "optB88-vdW": -1.64, "HSE06-D3(BJ)": -1.71, "ωB97M-V": -1.69, "spread": "0.38 eV (23%)"}, "vibrations": "calculated", "desorption": {"log10_prefactor_per_second_at_250_C": 19.7, "log10_rate_constant_per_second": {"r²SCAN+rVV10": [1.4, 5.0, 7.3], "rev-vdW-DF2": [5.2, 8.0, 9.9], "optB88-vdW": [1.5, 5.0, 7.3], "HSE06-D3(BJ)": [0.6, 4.3, 6.7], "ωB97M-V": [0.9, 4.5, 6.9], "spread": [4.6, 3.7, 3.2]}}}, "fastest_reaction_by_r²SCAN+rVV10_at_250_C": {"equation": "O–H* + Y(MeCp)₃ → O–Y(MeCp)₂* + MeCpH", "sort": "exchange of its MeCp with the face's O–H", "lengths_at_its_top_Å": {"O–H, parting": 1.29, "H–C, forming": 1.35, "Y–O, forming": 2.2}, "barrier_eV": {"r²SCAN+rVV10": 0.66, "rev-vdW-DF2": 0.51, "optB88-vdW": 0.5, "HSE06-D3(BJ)": 0.67, "ωB97M-V": 0.94, "spread": "0.44 eV (67%)"}, "top_eV": {"r²SCAN+rVV10": -0.98, "rev-vdW-DF2": -0.82, "optB88-vdW": -1.14, "HSE06-D3(BJ)": -1.04, "ωB97M-V": -0.75, "spread": "0.39 eV (40%)"}, "reaction_energy_with_the_by_product_in_the_gas_eV": {"r²SCAN+rVV10": -1.79, "rev-vdW-DF2": -1.62, "optB88-vdW": -1.89, "HSE06-D3(BJ)": -1.97, "ωB97M-V": -1.86, "spread": "0.35 eV (20%)"}, "desorption_barrier_of_the_by_product_eV": "The products lie under 0.1 eV higher apart than where the path ended, which may be a strained state.", "vibrations": "calculated", "log10_prefactor_per_second_at_250_C": 12.6, "notes_on_the_results": {"doubts": ["A path with a saddle 0.26 eV lower was passed over, for its poorer product or its other stages."]}}, "log10_rate_of_the_fastest_reaction_per_site_per_second": {"r²SCAN+rVV10": [4.1, 4.1, 4.0], "rev-vdW-DF2": [4.2, 4.1, 3.7], "optB88-vdW": [4.2, 4.1, 4.1], "HSE06-D3(BJ)": [4.1, 4.1, 4.1], "ωB97M-V": [3.1, 3.9, 3.2], "spread": [1.1, 0.2, 0.9]}, "notes_on_the_results": {"doubts": ["The bound molecule comes within 2.8 Å of its periodic image, so its energy includes that contact."]}}}, "comparison": {"about": "These are calculated steps on ideal slabs, and no forecast of whether or where a film grows, even where the methods agree. A rule that we built on such steps called 22 of 50 published cases of selective deposition rightly (44%), where always saying “no selectivity” gets 25. What follows comes from the same states as the rates above. The precursor's uptake is how often an empty site gains it for at least a second. Where the bound molecule stays that long, every collision is assumed to count, less any that a calculated saddle before that state turns back. Otherwise it's the collisions times the chance of its likeliest reaction that leaves its central atom there. It has a range where a product can fall back or carry that atom off, or where the whole molecule, if it ignored its neighbours, would fill most sites but leaves within a second, as the further step that uses that state up takes a second or no time. Where r²SCAN+rVV10 has a by-product leave within that second, its calculated exit is the further step, and gives no range.", "log10_of_the_precursor's_uptake_on_TiN(100)_over_that_on_HfO₂": {"r²SCAN+rVV10": ["-2.7 to -0.1", "-3.5 to -0.9", "-3.6 to -1.7"], "rev-vdW-DF2": ["-6.9 to -2.6", "-6.5 to -3.3", "-5.9 to -3.4"], "optB88-vdW": ["-3.2 to 0.0", "-3.5 to -0.4", "-3.7 to -1.1"], "spread": [4.2, 3.0, 2.3]}, "at_250_C": "By r²SCAN+rVV10, on TiN(100) the precursor is taken up by reacting (Y(MeCp)₃ → C₁₈H₂₀Y* + H*, by C–H scission, on the face's metal atoms), at about 10^1 s⁻¹, or at about 10^3 s⁻¹ if the product of another path (Y(MeCp)₃ → Y(MeCp)₂* + MeCp*), which can fall back, is used up at once. On TiN(100) that holds only if the H that it loses doesn't return. On HfO₂ the precursor is taken up by reacting (O–H* + Y(MeCp)₃ → O–Y(MeCp)₂* + MeCpH), at about 10^4 s⁻¹. Its calculated uptake is left undecided between the two by r²SCAN+rVV10 and optB88-vdW, but at least tenfold faster on HfO₂ by rev-vdW-DF2. It's over 1 s⁻¹ on both by r²SCAN+rVV10 and optB88-vdW."}, "run_times": {"about": "Measured hours of all the calculations that this pair draws on, most of which other records share. A card is a GPU.", "programs": ["dft", "dft", "PET-MAD-S 1.6.0", "simple-dftd3 1.7"], "r²SCAN+rVV10": {"core_hours": 1645.97}, "rev-vdW-DF2": {"core_hours": 41.36}, "optB88-vdW": {"core_hours": 77.52}, "HSE06-D3(BJ)": {"core_hours": 24.07, "card_hours": 0.01}, "ωB97M-V": {"core_hours": 55.19, "card_hours": 0.01}, "searches, and other runs": {"core_hours": 248.16, "card_hours": 0.09}}}